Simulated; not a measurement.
{"formula": "Sr4RuO6", "space_group": "R-3c", "property": "effective masses", "method": {"name": "r²SCAN without spin–orbit coupling or phonons, as the bare bands' conductivity masses, averaged over each edge's carriers at 300 K", "program": "The DFT code and BoltzTraP2 26.3.1", "known_error": "We have no test on magnets or on bands as narrow as its electrons', whose masses depend strongly on the functional, and whose real carriers often hop as small polarons."}, "notes": ["A carrier's mass is the harmonic mean over directions.", "The distance to the next band is the least at one k-point, among the states within 0.1 eV of the edge.", "The moments are held in their order, which a real crystal may have lost at 300 K. Another order, even of nearly the same energy, can halve or double a heavy mass.", "The remaining notes are on the crystal's structure and ground state.", "r²SCAN can choose the wrong magnetic order, or give one to a crystal that really has none."], "caution": "Some of these results are doubtful; see the notes after them.", "values": {"electron_mass_mₑ": 7.2, "electron_masses_by_direction_mₑ": {"in the ab plane": 6.7, "along c": 8.5}, "electron_density_of_states_mass_mₑ": 13, "effective_density_of_conduction_states_at_300_K_per_cm3": 1.2e+21, "conduction_bottom_at": "Γ", "distance_to_the_next_conduction_band_of_its_spin_eV": 0.0, "hole_mass_mₑ": 2.6, "hole_masses_by_direction_mₑ": {"in the ab plane": 3.8, "along c": 1.6}, "hole_density_of_states_mass_mₑ": 2.4, "effective_density_of_valence_states_at_300_K_per_cm3": 9.5e+19, "valence_top_at": "Γ", "distance_to_the_next_valence_band_of_its_spin_eV": 0.66}, "structure": {"cell": {"a": 9.791, "c": 11.759}, "sites": [["Sr", "6a", 0, 0, 0.25], ["Sr", "18e", 0.3639, 0, 0.25], ["Ru", "6b", 0, 0, 0], ["O", "36f", 0.0275, 0.1842, 0.4018]], "relaxed_in": "r²SCAN", "starting_structure": "a calculated one from the Alexandria database"}, "ground_state": {"method": "r²SCAN", "program": "dft", "energy_above_hull_meV_per_atom": 0, "magnetic_order": "antiferromagnetic"}, "notes_on_the_results": {"notes": ["Two bands of one spin meet at the conduction bottom.", "The gap of these bands, 0.53 eV, is well under HSE06's, 1.94, but HSE06 can overstate the gaps of such compounds, so either may be the nearer.", "The real crystal may be a metal, without these band edges.", "The remaining notes are on the crystal's structure and ground state.", "Without a U, the gap in r²SCAN of a compound with moments on an open d shell can be several times too narrow.", "The ground state leaves out spin–orbit coupling, which is strong on Ru, and can change or remove the moments, and with them the order and any gap."]}, "run_times": {"this_property": ["r²SCAN single point with band energies, 6 runs (22 atoms, 128 k-points, spin-polarised): from 26 s (bands at 35 k-points) to 2.8 min (bands at 320 k-points) on 16 vCPUs, summing to 7.0 min.", "BoltzTraP2, band interpolation and Boltzmann transport (22 atoms, 6 bands, 232 irreducible k-points): 4 s on 4 vCPUs (Intel Xeon).", "Together these used 1.9 vCPU-hours."]}}